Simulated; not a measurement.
{"formula": "Na2Ba6Mn2Ta2O17", "space_group": "P-3m1", "property": "magnetic ordering temperature, exchange couplings and magnons", "method": {"name": "r²SCAN+U (U = 1.7 eV on Mn) fit to collinear orders' energies, with a classical Monte Carlo", "program": "The DFT code and UppASD 6.0.2", "known_error": "On oxides and fluorides with a U it was mostly too low, and came within a quarter of the measured ordering temperature for 7 of 9 in our first test but only 1 of 11 in a second, where it gave 0.1 to 2 times the measured one, and it was far too high for a ferromagnetic iodide."}, "notes": ["These values belong to the calculated collinear order, which may well not be the real one, and another order would have others.", "The couplings are from the energies of collinear orders, with the relaxed crystal held. 11 runs were made, in cells of up to 58 atoms. The k-meshes have 12 to 36 points.", "The model leaves out anisotropy, which can hold a collinear order against a small gain.", "The Curie–Weiss temperature is much rougher than an ordering temperature, and can have the wrong sign where couplings compete.", "A coupling's neighbours are the number of such pairs that an atom of its first site has, on average.", "With the same couplings, quantum spins S would have mean-field and Curie–Weiss temperatures (S + 1)/S times as large as these classical ones.", "With a U the couplings and magnons may still be too strong. Classical spins order too low, which can hide that in the temperature.", "The values leave out spin–orbit coupling.", "The remaining notes are on the crystal's structure and ground state.", "In our tests on oxides, the gap in r²SCAN with a U missed measured ones by 0.5 eV on average, and was about as often too wide as too narrow.", "r²SCAN+U can choose the wrong magnetic order, or give one to a crystal that really has none."], "caution": "Some of these results are doubtful; see the notes after them.", "values": {"curie_temperature_K": null, "mean_field_temperature_K": null, "curie_weiss_temperature_K": -2.9, "model_keeps_the_order": false, "magnon_bandwidth_meV": null, "mean_spins_with_what_they_induce_μB": {"Mn": 2.0}, "chief_couplings": [{"pair": "Mn–Mn", "distance_Å": 4.56, "neighbours": 3, "J_meV": -0.05}, {"pair": "Mn–Mn", "distance_Å": 5.85, "neighbours": 6, "J_meV": -0.1}, {"pair": "Mn–Mn", "distance_Å": 7.42, "neighbours": 3, "J_meV": 0.01}]}, "structure": {"cell": {"a": 5.85, "c": 14.77}, "sites": [["Na", "2c", 0, 0, 0.2478], ["Ba", "1a", 0, 0, 0], ["Ba", "1b", 0, 0, 0.5], ["Ba", "2d", "1/3", "2/3", 0.1568], ["Ba", "2d", "1/3", "2/3", 0.6862], ["Mn", "2d", "1/3", "2/3", 0.396], ["Ta", "2d", "1/3", "2/3", 0.9147], ["O", "2d", "1/3", "2/3", 0.5087], ["O", "3e", 0.5, 0, 0], ["O", "6i", 0.1778, 0.8222, 0.3531], ["O", "6i", 0.1772, 0.8228, 0.8427]], "relaxed_in": "r²SCAN+U (U = 1.7 eV on Mn)", "starting_structure": "a calculated one from the Open Quantum Materials Database"}, "ground_state": {"method": "r²SCAN+U", "program": "dft", "energy_above_hull_meV_per_atom": 0, "magnetic_order": "ferromagnetic", "kind_of_order_is_decided_in_this_method": false}, "notes_on_the_results": {"notes": ["They are fitted to E = −Σ J e·e over pairs of unit vectors, so a positive J favours parallel spins. There are 4 couplings, out to 12.2 Å, which take in those of longer bonds. Of the couplings, 1 is too small to tell from none, and taken as none. The fit misses the energies by 0.00 meV per spin, where those energies span 0.51 meV per spin. One of the orders lies 0.51 meV per spin below the calculated order.", "All of one atom's couplings add up to: Mn −0.75 meV.", "Cooled in UppASD, the model ends in a spiral or canted state, 0.53 meV per spin below this order. In that state the Mn–Mn pairs at 4.56 Å that are parallel in this order have a mean cosine of −0.10, and the Mn–Mn pairs at 5.85 Å that are parallel in this order have a mean cosine of −0.48.", "In a classical Monte Carlo (UppASD) the cooled state orders at 0.32 K, against 1.2 K in mean field. Since that state isn't the collinear order that was calculated, neither of its temperatures is given as a value. In one direction its order has next to no stiffness, since its layers or chains are hardly coupled or since couplings cancel, and a lone layer or chain of such spins never quite orders. So the Monte Carlo's figure is only an estimate: the temperature at which the order spreads across the finite sample that was simulated, or across one of its layers. Whether and where the real crystal orders would depend on its anisotropy and on quantum fluctuations, which are left out.", "The remaining notes are on the crystal's structure and ground state.", "The magnetic order is undecided, since the lowest states are too close to rank with confidence.", "The gap depends on the order: in r²SCAN+U and on the same k-points, another state, with opposed spins and no net moment, has a gap that is 0.11 eV wider."]}, "run_times": {"this_property": ["r²SCAN+U single point, 2 runs (29 atoms, 36 k-points, spin-polarised): 51 to 71 s each on 4 vCPUs (Intel Xeon).", "r²SCAN+U single point, 9 runs (58 atoms, spin-polarised): from 21 s to 44 s (both of those: 16 k-points) on 16 vCPUs (Intel Xeon), summing to 4.7 min.", "UppASD, classical Heisenberg Monte Carlo temperature scan with the model's ground state (2 spins and 12 couplings per cell, supercells of some thousands of spins): 54 s on 16 vCPUs (AMD EPYC).", "Together these used 98 vCPU-minutes."]}}